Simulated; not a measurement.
{"material": "amorphous SnO₂ on 4H-SiC", "family": "amorphous insulators on GaN and silicon carbide", "design": {"channel": "4H-SiC", "host": "Sn", "guest": null, "share": 0.4, "nitrogen": 0}, "what": "one cell of amorphous SnO₂", "formula": "Sn37O74", "method": "Quenched from the melt with the learned potential PET-MAD, which also gave the vibrations, and relaxed with its cell in r²SCAN (our DFT code). The gap with vibrations is from one snapshot, so its difference from the gap at rest is noisy. A gap is at Γ. It passes over one filled level for every 20 anions, and up to as many empty ones that are spread over fewer than ten atoms. The optical permittivity is from r²SCAN in VASP.", "check_against_measurements": {"summary": "Barriers for holes were compared with 18 photoemission values from three groups, mostly of simple oxides on GaN. A change of insulator within one group's values was 0.63 eV off, against 1.03 eV for predicting no change, but among the metal oxides alone it was hardly better than predicting no change. Barriers for electrons failed the same check (1.6 eV off, no better than no change), and oxynitrides, the interface's own dipole and the other properties are unchecked.", "properties": {"barrier for holes": {"bar": "missed, with an error in a change of 0.63 eV, where 0.5 was allowed and predicting no change gives 1.03", "least_change_taken_as_resolved": "0.65 eV"}}, "failed": {"barrier for electrons": "an error in a change of 1.63 eV, against a bar of 0.50 and 1.60 for predicting no change"}}, "known_limit": "Against 12 measured cases on GaN and SiC, ten of this method's conduction edges were within about 0.8 eV, as often high as low. MgO's was about 3 eV too low, and that of an oxide of Al and Ti 1.5 eV too high. So a change in the barrier for electrons between insulators was no better than predicting none.", "caveats": ["By our own rule, a cell is partly crystallised if its cations' strongest Bragg peak is over half a perfect crystal's. Glassy ones have 0.15 to 0.4 of it, and some lie between.", "The hybrid's gaps of these glasses can miss those of real films by about 2 eV either way. Silica's is 9.9 eV against a measured 8.9 (Afanas'ev and Stesmans, 2000), and MgO's barriers on GaN are 2.3 eV for holes and 0.1 for electrons, against a measured 1.2 and 2.8 (Supardan and colleagues, 2019)."], "quench_ps": 13.8, "partly_crystallised": false, "density_g_cm3": 5.871, "optical_permittivity_zz": 3.943, "gap_ev": {"r2scan": 1.359, "hse06": 2.356, "dielectric_dependent_pbe0": 3.12, "dielectric_dependent_pbe0_with_vibrations": 2.873}, "cations": {"Sn": {"anions_around": 5.676, "median_bond_angstrom": 2.069}}, "largest_force_left_ev_angstrom": 0.026, "structure_from_learned_potential": {"lattice_angstrom": [[11.679, 0.0, 0.0], [0.0, 11.679, 0.0], [0.0, 0.0, 11.679]], "sites_fractional": [["Sn", 0.5788, 0.9309, 0.1606], ["O", 0.8861, 0.2427, 0.8764], ["Sn", 0.2668, 0.3651, 0.8799], ["O", 0.4251, 0.8041, 0.5162], ["O", 0.3213, 0.1632, 0.4402], ["Sn", 0.1161, 0.2646, 0.117], ["Sn", 0.1291, 0.2489, 0.6267], ["O", 0.6848, 0.3262, 0.555], ["O", 0.404, 0.3025, 0.9639], ["O", 0.7722, 0.0872, 0.4138], ["O", 0.1441, 0.3141, 0.2967], ["Sn", 0.1873, 0.1475, 0.3364], ["Sn", 0.6367, 0.2253, 0.1845], ["O", 0.8555, 0.7579, 0.3412], ["O", 0.2258, 0.9439, 0.5807], ["O", 0.6954, 0.6366, 0.7996], ["O", 0.5723, 0.4121, 0.1874], ["O", 0.2623, 0.7379, 0.0135], ["O", 0.6666, 0.3499, 0.7828], ["Sn", 0.9248, 0.5794, 0.013], ["O", 0.1586, 0.6233, 0.7021], ["O", 0.8862, 0.4123, 0.6694], ["Sn", 0.5438, 0.4149, 0.3671], ["Sn", 0.66, 0.7255, 0.9351], ["O", 0.7881, 0.475, 0.0251], ["O", 0.4823, 0.5811, 0.3322], ["O", 0.0882, 0.8488, 0.7948], ["O", 0.9914, 0.3607, 0.0587], ["O", 0.9736, 0.196, 0.6663], ["O", 0.6909, 0.6435, 0.2047], ["Sn", 0.1004, 0.9099, 0.4695], ["Sn", 0.2285, 0.4455, 0.3696], ["O", 0.5006, 0.2069, 0.6111], ["O", 0.3005, 0.8029, 0.8066], ["O", 0.466, 0.2102, 0.1462], ["Sn", 0.1699, 0.6867, 0.8569], ["Sn", 0.6416, 0.1633, 0.5033], ["O", 0.9567, 0.5723, 0.8461], ["Sn", 0.8313, 0.3034, 0.021], ["O", 0.2847, 0.9967, 0.9246], ["O", 0.7901, 0.3203, 0.1974], ["O", 0.4146, 0.6304, 0.6661], ["Sn", 0.7967, 0.6936, 0.4898], ["Sn", 0.3773, 0.0806, 0.5745], ["O", 0.6901, 0.2125, 0.024], ["O", 0.2321, 0.3997, 0.0949], ["Sn", 0.2215, 0.5803, 0.093], ["Sn", 0.7961, 0.9273, 0.3393], ["Sn", 0.9303, 0.865, 0.7206], ["Sn", 0.5272, 0.6361, 0.1713], ["O", 0.4507, 0.9966, 0.0579], ["Sn", 0.8129, 0.2648, 0.7299], ["O", 0.5621, 0.6139, 0.008], ["O", 0.2448, 0.1379, 0.6968], ["Sn", 0.8277, 0.4213, 0.4958], ["Sn", 0.8588, 0.897, 0.0118], ["Sn", 0.2655, 0.5066, 0.6466], ["O", 0.2925, 0.5655, 0.4814], ["Sn", 0.0359, 0.959, 0.1995], ["O", 0.604, 0.843, 0.6666], ["O", 0.7674, 0.1301, 0.6295], ["O", 0.0435, 0.1344, 0.2129], ["O", 0.9806, 0.9659, 0.5964], ["O", 0.6216, 0.696, 0.4724], ["O", 0.6807, 0.8776, 0.0293], ["O", 0.0157, 0.958, 0.0261], ["O", 0.0931, 0.1396, 0.4866], ["O", 0.1771, 0.9736, 0.3217], ["O", 0.8281, 0.9107, 0.8424], ["O", 0.7123, 0.4663, 0.3689], ["O", 0.6289, 0.8706, 0.317], ["O", 0.4005, 0.9741, 0.7089], ["O", 0.4667, 0.7978, 0.1411], ["Sn", 0.5436, 0.365, 0.6689], ["O", 0.1602, 0.5695, 0.2629], ["O", 0.1914, 0.3826, 0.5309], ["Sn", 0.3816, 0.8527, 0.9812], ["O", 0.7655, 0.8723, 0.5052], ["O", 0.3841, 0.5466, 0.1313], ["O", 0.0788, 0.7461, 0.4531], ["O", 0.163, 0.3753, 0.7447], ["O", 0.1957, 0.2214, 0.957], ["O", 0.9254, 0.5672, 0.1889], ["O", 0.8874, 0.7182, 0.6479], ["O", 0.7486, 0.5544, 0.5827], ["O", 0.963, 0.9802, 0.3765], ["O", 0.0825, 0.6403, 0.0104], ["O", 0.4981, 0.4593, 0.528], ["O", 0.9103, 0.2844, 0.4504], ["Sn", 0.7659, 0.4936, 0.2065], ["Sn", 0.4499, 0.7987, 0.7094], ["O", 0.5887, 0.2483, 0.3564], ["O", 0.5298, 0.0284, 0.49], ["O", 0.8572, 0.9443, 0.18], ["O", 0.2534, 0.5342, 0.9151], ["Sn", 0.0085, 0.6719, 0.3129], ["O", 0.8329, 0.725, 0.9954], ["Sn", 0.2285, 0.963, 0.7574], ["Sn", 0.4581, 0.6345, 0.4954], ["Sn", 0.9155, 0.1219, 0.5123], ["Sn", 0.833, 0.569, 0.733], ["O", 0.0597, 0.7905, 0.2029], ["O", 0.3828, 0.4033, 0.7341], ["O", 0.918, 0.5644, 0.4326], ["O", 0.2534, 0.1607, 0.1665], ["Sn", 0.5898, 0.8661, 0.4981], ["O", 0.5106, 0.8065, 0.8781], ["O", 0.6601, 0.0626, 0.218], ["Sn", 0.3479, 0.1359, 0.0247], ["Sn", 0.4059, 0.372, 0.1342], ["O", 0.3761, 0.378, 0.3104]]}, "structure_after_r2scan": {"lattice_angstrom": [[11.754, 0.024, -0.116], [0.024, 11.499, 0.05], [-0.116, 0.05, 11.669]], "sites_fractional": [["Sn", 0.5828, 0.9309, 0.1557], ["O", 0.8787, 0.2242, 0.8861], ["Sn", 0.2673, 0.3683, 0.8781], ["O", 0.428, 0.8096, 0.5136], ["O", 0.3219, 0.1622, 0.439], ["Sn", 0.1113, 0.2686, 0.1142], ["Sn", 0.1297, 0.251, 0.6246], ["O", 0.6814, 0.3286, 0.5486], ["O", 0.4006, 0.3047, 0.9679], ["O", 0.7721, 0.0876, 0.413], ["O", 0.1427, 0.3161, 0.2962], ["Sn", 0.1861, 0.1478, 0.3357], ["Sn", 0.6305, 0.2285, 0.182], ["O", 0.8528, 0.7554, 0.3432], ["O", 0.2256, 0.9397, 0.5831], ["O", 0.6876, 0.6349, 0.798], ["O", 0.5666, 0.4168, 0.1882], ["O", 0.2592, 0.7457, 0.0161], ["O", 0.683, 0.3621, 0.7768], ["Sn", 0.9294, 0.564, 0.0144], ["O", 0.1625, 0.6259, 0.7012], ["O", 0.89, 0.4067, 0.6664], ["Sn", 0.5457, 0.4157, 0.3701], ["Sn", 0.6598, 0.7146, 0.9403], ["O", 0.7796, 0.4778, 0.0253], ["O", 0.4859, 0.5845, 0.3334], ["O", 0.0908, 0.8478, 0.7963], ["O", 0.9827, 0.3668, 0.0538], ["O", 0.9806, 0.1895, 0.6703], ["O", 0.69, 0.6474, 0.1964], ["Sn", 0.1007, 0.9082, 0.4711], ["Sn", 0.2296, 0.4473, 0.3698], ["O", 0.5056, 0.209, 0.6158], ["O", 0.3053, 0.8038, 0.8066], ["O", 0.4591, 0.2093, 0.1522], ["Sn", 0.1755, 0.6897, 0.856], ["Sn", 0.6446, 0.1638, 0.5032], ["O", 0.9464, 0.5422, 0.8492], ["Sn", 0.8185, 0.3043, 0.0185], ["O", 0.2836, 0.9994, 0.9234], ["O", 0.7869, 0.3171, 0.1951], ["O", 0.4187, 0.633, 0.6663], ["Sn", 0.7986, 0.6933, 0.4948], ["Sn", 0.3824, 0.0858, 0.5763], ["O", 0.6692, 0.2295, 0.0172], ["O", 0.2259, 0.4042, 0.0984], ["Sn", 0.2177, 0.5877, 0.096], ["Sn", 0.7972, 0.9274, 0.3381], ["Sn", 0.9314, 0.8627, 0.7235], ["Sn", 0.5258, 0.6327, 0.1703], ["O", 0.454, 0.9996, 0.0535], ["Sn", 0.8247, 0.2592, 0.7322], ["O", 0.553, 0.6068, 0.0063], ["O", 0.2486, 0.1415, 0.6953], ["Sn", 0.8284, 0.4194, 0.4958], ["Sn", 0.8606, 0.889, 0.0113], ["Sn", 0.2703, 0.5106, 0.6451], ["O", 0.2951, 0.5699, 0.4798], ["Sn", 0.0348, 0.9585, 0.1989], ["O", 0.6068, 0.8491, 0.6669], ["O", 0.7719, 0.13, 0.629], ["O", 0.0393, 0.137, 0.2086], ["O", 0.9813, 0.9615, 0.5964], ["O", 0.6234, 0.6969, 0.4744], ["O", 0.6842, 0.8708, 0.0295], ["O", 0.0154, 0.954, 0.0262], ["O", 0.0945, 0.1396, 0.4862], ["O", 0.1752, 0.9719, 0.3225], ["O", 0.8342, 0.9171, 0.8426], ["O", 0.7135, 0.4668, 0.3663], ["O", 0.629, 0.8771, 0.3166], ["O", 0.4027, 0.977, 0.7103], ["O", 0.4696, 0.7981, 0.1385], ["Sn", 0.5491, 0.3689, 0.6711], ["O", 0.158, 0.5721, 0.2641], ["O", 0.1938, 0.3846, 0.5297], ["Sn", 0.3848, 0.8527, 0.9789], ["O", 0.7683, 0.8732, 0.5065], ["O", 0.3778, 0.5505, 0.1367], ["O", 0.0772, 0.7428, 0.4559], ["O", 0.165, 0.3787, 0.7419], ["O", 0.1915, 0.2264, 0.9565], ["O", 0.924, 0.5637, 0.1912], ["O", 0.8852, 0.7123, 0.6566], ["O", 0.7466, 0.5509, 0.5826], ["O", 0.963, 0.9809, 0.3769], ["O", 0.0804, 0.639, 0.0035], ["O", 0.4988, 0.4616, 0.5292], ["O", 0.9126, 0.2825, 0.4512], ["Sn", 0.7645, 0.4945, 0.2051], ["Sn", 0.4557, 0.8017, 0.7106], ["O", 0.588, 0.2469, 0.3544], ["O", 0.5312, 0.0321, 0.4904], ["O", 0.8588, 0.9386, 0.1791], ["O", 0.2582, 0.538, 0.9168], ["Sn", 0.005, 0.6697, 0.3158], ["O", 0.837, 0.7156, 0.9886], ["Sn", 0.2309, 0.9649, 0.7557], ["Sn", 0.4593, 0.6384, 0.495], ["Sn", 0.9177, 0.1183, 0.5117], ["Sn", 0.8222, 0.5581, 0.7381], ["O", 0.0587, 0.7871, 0.2047], ["O", 0.3867, 0.4031, 0.734], ["O", 0.919, 0.5619, 0.4371], ["O", 0.2483, 0.1586, 0.1656], ["Sn", 0.593, 0.8685, 0.4976], ["O", 0.5139, 0.8066, 0.8796], ["O", 0.6696, 0.0645, 0.2033], ["Sn", 0.3437, 0.1367, 0.0269], ["Sn", 0.3991, 0.3737, 0.1387], ["O", 0.3758, 0.3793, 0.3142]]}, "run_times": ["r²SCAN and HSE06 on the channel's crystal in our DFT code (8 atoms): 8 s on 16 vCPUs (Intel Xeon).", "melt, quench and vibrations of the glass with PET-MAD, 6 runs (111 atoms): 838 to 2,584 s each on 4 vCPUs (AMD EPYC, Intel Xeon).", "r²SCAN relaxation of the glass in our DFT code, 6 runs (111 atoms): 96 to 337 s each on 16 vCPUs (AMD EPYC).", "levels of the glass in our DFT code, once with HSE06 and twice with dielectric-dependent PBE0, 6 runs (111 atoms): 281 to 1,157 s each on 16 vCPUs (AMD EPYC, Intel Xeon).", "melt and quench of the insulator on the channel with PET-MAD, 10 runs (282 atoms): 877 to 2,039 s each on 16 vCPUs (AMD EPYC, Intel Xeon).", "r²SCAN relaxation of the stack in our DFT code, 10 runs (378 atoms): 220 to 1,164 s each on 16 vCPUs (AMD EPYC, Intel Xeon)."]}